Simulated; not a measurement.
{"fragment": "CHCHNH", "formula": "C2H3N", "face": "NiSi(010)", "about": "Part of a network of reactions for the thermal atomic layer deposition of NiSi on itself. The slab was cut from the crystal at rev-vdW-DF2's lattice (a = 5.156, b = 3.364, c = 5.600 Å), and is 6.7 Å thick, with its lowest 40% of atoms held and Ni and Si outermost. In rev-vdW-DF2 its surface energy is 16% above that of the lowest face that was tried, (111), at chemical potentials midway between those of the film's equilibria with its two neighbouring solids. In rev-vdW-DF2's tests of this slab with Cl, CO and an adatom, a finer k-mesh than the energies' moved an energy of adsorption by up to 0.01 eV (0.9%), a wider cell (where the site was the same) by 0.05 eV (3.9%), and more held layers by 0.03 eV (2.3%), where the percentages are of those energies' mean size. Large adsorbates in the wide cell also shift the top atoms sideways, by up to 0.5 Å, which those tests don't cover. ", "method": "Plane-wave PAW DFT. rev-vdW-DF2 made the structures and vibrations, from starts that learned potentials proposed, and r²SCAN+rVV10, optB88-vdW and RPBE are single points on those structures. optB88-vdW is close kin to rev-vdW-DF2, so their agreement shows little, and RPBE has no dispersion, so it binds large fragments too weakly. A star marks what is adsorbed. Each fragment is alone in its cell on a clean face, where a film that grows is crowded and rough. Energies are electronic, with no zero-point energy unless they say so. The slab is Ni40Si40, with its lowest 32 atoms held, in a cell of 1.16 nm² by 22.5 Å, with a dipole correction. Its k-mesh is 2×2 shifted for structures and 3×3 shifted for energies, which are extrapolated from a Gaussian smearing of 0.2 eV. Each energy had a search for lower electronic states. rev-vdW-DF2's also tested for a magnet, and the other methods have spin only where it found one. Free molecules and solids were relaxed in rev-vdW-DF2 too, in cells and meshes of their own, and each method has one cutoff for them and the slab. Atoms count as bonded within 1.22 times the sum of their covalent radii plus 0.1 Å, and hollows of different stacking aren't told apart. Wavenumbers are with the slab held still, so by the reduced mass the stretch of a bond to one of its atoms is too low, by up to about half where that atom is much the lighter.", "search": "The learned potential PET-MAD relaxed 112 starts, which were made by docking it at random sites. It then tried 64 changes to the lowest. Another learned potential relaxed 144 more starts. DFT relaxed 3 of the proposed structures.", "known_errors": ["Against 9 binding energies of H, O and small molecules on Ru, Rh and Ir, derived from measurements, the mean absolute error was 0.33 eV (29% of the mean size) in rev-vdW-DF2, 0.49 (43%) in r²SCAN+rVV10, 0.33 (29%) in optB88-vdW and 0.29 (25%) in RPBE. In rev-vdW-DF2, all of them were too strong. RPBE's error is mostly that of NH₃ and two alkanes, which it binds too weakly or not at all. In rev-vdW-DF2, 7 differences between them of over 0.2 eV (0.61 on average) were 25% off, and 100% had the right sign. So rev-vdW-DF2 missed our pass mark (0.2 eV and 25%, with differences under 50% off and 85% right in sign). Trends between faces are barely tested. No measured case had a halogen, a precursor or a large ligand, or was on Mo or a compound.", "A random 75 early fragments were searched again, about three times as hard and from another seed. In rev-vdW-DF2 that found a state over 0.1 eV lower (3% of a mean formation energy) in 6 of them, by at most 0.8 eV. The larger ones among them had had about 50 to 65 starts on PET-MAD, where later ones have 112."], "first_starts_that_became_something_else_on_PET-MAD": {"CHCNH* + H*": 2}, "formation_energy_eV": {"reaction": "2 CH4(g) + NH3(g) → CHCHNH* + 4 H2(g)", "rev-vdW-DF2": 1.41, "r²SCAN+rVV10": 1.46, "optB88-vdW": 1.37, "RPBE": 2.41, "range": "1.04 eV, 63% of their mean size (0.09 eV without RPBE)", "signs": "agree"}, "in_rev-vdW-DF2": {"bonded": "C to 1 Ni and 1 Si; N to 1 Si", "bonds_to_the_slab_Å": {"C1–Si(s)": [1.85], "C1–Ni(s)": [2.27], "N5–Si(s)": [1.8]}, "own_bonds_Å": {"C1–H2": 1.09, "C1–C3": 1.39, "C3–H4": 1.1, "C3–N5": 1.35, "N5–H6": 1.02}, "bader_charge_e": -1.31, "bader_charges_e": {"C1": -0.8, "H2": 0.04, "C3": 0.48, "H4": 0.05, "N5": -1.46, "H6": 0.39}, "work_function_eV": {"clean": 5.01, "with_it": 4.36}, "d_band_centre_of_the_bonded_atoms_when_clean_eV": -1.77, "largest_move_of_a_slab_atom_Å": 0.19, "poses_and_their_eV_above_it_on_the_structures_mesh": [["C to 1 Ni and 1 Si; N to 1 Si", 0.0], ["C to 1 Si; N to 1 Si", 0.05], ["C to 2 Si; N to 1 Ni", 0.1]], "structure_Å": "C1 0.00 0.00 1.66; H2 0.69 -0.51 2.34; C3 -0.68 1.06 2.24; H4 -0.41 1.36 3.26; N5 -1.69 1.77 1.69; H6 -2.07 2.49 2.31; Si(s) -0.21 -0.74 -0.02; Ni(s) 1.28 0.97 0.06; Si(s) -2.35 1.85 0.02"}, "run_times": ["a search for a fragment's poses with the learned potential PET-MAD (86 atoms): 1,181 s on 16 vCPUs (Intel Xeon).", "relaxations with a learned potential, and not DFT (86 atoms): 32 s on one shared H100.", "rev-vdW-DF2 relaxation of a slab, 4 runs (80 to 86 atoms): 40 to 252 s each on 16 vCPUs (AMD EPYC, Intel Xeon).", "rev-vdW-DF2 single point on a slab, with a search for lower electronic states, 4 runs (80 to 86 atoms): 25 to 288 s each on 16 vCPUs (AMD EPYC, Intel Xeon).", "r²SCAN+rVV10 single point on a slab, with a search for lower electronic states, 2 runs (80 to 86 atoms): 127 to 243 s each on 16 vCPUs (AMD EPYC, Intel Xeon).", "optB88-vdW single point on a slab, with a search for lower electronic states, 2 runs (80 to 86 atoms): 48 to 53 s each on 16 vCPUs (Intel Xeon).", "RPBE single point on a slab, with a search for lower electronic states, 2 runs (80 to 86 atoms): 28 to 34 s each on 16 vCPUs (AMD EPYC).", "rev-vdW-DF2 force constants of an adsorbate by finite differences in the DFT code (86 atoms): 780 s on 16 vCPUs (AMD EPYC)."]}